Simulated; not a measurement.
{"formula": "Ag3ThI2Br6", "space_group": "C2/m", "property": "plasma frequency and Fermi velocity", "method": {"name": "r²SCAN+rVV10", "program": "The DFT code and BoltzTraP2 26.3.1", "known_error": "In our tests on 28 metals, its plasma frequencies missed the measured ones by 13% in the median and were mostly too high, most of all in the magnets Fe and FeSn, at 1.7 and 2.6 times the measured."}, "notes": ["BoltzTraP2 interpolated the bands from 163 irreducible k-points. The sums over the Fermi surface are at 300 K, without spin–orbit coupling. The plasma frequency is Drude's, unscreened. All electrons are taken to have one mean free path λ, which isn't calculated. Correlations that make electrons heavier are left out."], "caution": "The crystal's structure or ground state is in some doubt; see the notes after the results.", "structure": {"cell": {"a": 14.072, "b": 8.157, "c": 6.54, "beta": 93.53}, "sites": [["Ag", "2a", 0, 0, 0], ["Ag", "4f", 0.25, 0.25, 0.5], ["Th", "2d", 0, 0.5, 0.5], ["I", "4i", 0.1712, 0, 0.2439], ["Br", "4i", 0.344, 0, 0.7578], ["Br", "8j", 0.0864, 0.2488, 0.7525]], "relaxed_in": "r²SCAN+rVV10", "starting_structure": "a calculated one from the Alexandria database"}, "values": {"plasma_frequency_eV": 1.24, "rms_fermi_velocity_1e5_m_per_s": 1.68, "resistivity_times_mean_free_path_1e-16_ohm_m2": 58.2, "lowest_plasma_frequency_eV": 1.1, "highest_plasma_frequency_eV": 1.37, "resistivity_times_mean_free_path_along_best_axis_1e-16_ohm_m2": 50.9, "resistivity_times_mean_free_path_along_worst_axis_1e-16_ohm_m2": 68.1}, "ground_state": {"method": "r²SCAN+rVV10", "program": "dft", "energy_above_hull_meV_per_atom": 58, "magnetic_order": "none"}, "notes_on_the_results": {"notes": ["The plasma frequency is 1.37 eV at 12° from the normal to the bc plane, 1.22 along b and 1.10 at 12° from c, with a root mean square of 1.24. On their own k-mesh, these sums have 0.65 states per eV and atom at the Fermi level.", "The resistivity times λ is 50.9 × 10⁻¹⁶ Ω m² along [101], 58.1 along b and 68.1 at 22° from c, with a harmonic mean of 58.2.", "The remaining notes are on the crystal's structure and ground state.", "The ground state's Fermi level lies about 0.2 eV below a gap of about 2.5 eV, with 1 hole between them for every 12 atoms.", "By the formula's charges, there are holes on its Ag or its anions, which r²SCAN+rVV10 may spread too far. So the real crystal may have moments or a gap, as most other salts with such holes do in our calculations."]}, "run_times": {"this_property": ["r²SCAN+rVV10 single point with band energies, 3 runs (12 atoms, 120 k-points): from 13 s (bands at 57 k-points) to 59 s (bands at 320 k-points) on 16 vCPUs (Intel Xeon), summing to 97 s.", "BoltzTraP2, band interpolation and Boltzmann transport, 2 runs (12 atoms, 3 bands): 2 s (57 irreducible k-points) and 2 s (163 irreducible k-points) on 4 vCPUs (AMD EPYC).", "Together these used 26 vCPU-minutes."]}}